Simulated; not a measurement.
{"formula": "RbTlGeO2S", "space_group": "P-1", "property": "effective masses", "method": {"name": "r²SCAN without spin–orbit coupling or phonons, as the bare bands' conductivity masses, averaged over each edge's carriers at 300 K", "program": "The DFT code and BoltzTraP2 26.3.1", "known_error": "Without spin–orbit coupling, masses in compounds of Tl, Pb, Bi, Po or At can be far off, and in our tests on two lead chalcogenides were about four times the measured ones or more."}, "notes": ["A carrier's mass is the harmonic mean over directions.", "The distance to the next band is the least at one k-point, among the states within 0.1 eV of the edge.", "Spin–orbit coupling on its heavy atoms can change the masses markedly.", "Coordinates of k are in the reciprocal axes of the conventional cell.", "The remaining notes are on the crystal's structure and ground state.", "The gap in r²SCAN is typically 20 to 30% too narrow, by our tests.", "With spin–orbit coupling a gap in r²SCAN is usually too narrow, so it needn't be nearer the real one than the gap without."], "structure": {"cell": {"a": 6.464, "b": 6.86, "c": 7.593, "alpha": 85.12, "beta": 68.82, "gamma": 62.77}, "sites": [["Rb", "2i", 0.1341, 0.1395, 0.1124], ["Tl", "2i", 0.3087, 0.2607, 0.5921], ["Ge", "2i", 0.4263, 0.4573, 0.1786], ["O", "2i", 0.2979, 0.5235, 0.9885], ["O", "2i", 0.5051, 0.8093, 0.7683], ["S", "2i", 0.2065, 0.7085, 0.4148]], "relaxed_in": "r²SCAN", "starting_structure": "a calculated one from the Open Quantum Materials Database"}, "values": {"electron_mass_mₑ": 2.0, "electron_masses_by_direction_mₑ": {"at 13° from [111]": 1.6, "at 18° from the normal to the bc plane": 1.8, "at 15° from [01−1]": 3.1}, "electron_density_of_states_mass_mₑ": 3.2, "effective_density_of_conduction_states_at_300_K_per_cm3": 1.5e+20, "conduction_bottom_at": "near k = (0.57, 0.33, 0.27)", "distance_to_the_next_conduction_band_eV": 0.28, "hole_mass_mₑ": 0.7, "hole_masses_by_direction_mₑ": {"at 7° from a": 0.24, "at 7° from the normal to the ac plane": 6.4, "at 8° from the normal to the ab plane": 35}, "hole_density_of_states_mass_mₑ": 3.0, "effective_density_of_valence_states_at_300_K_per_cm3": 1.3e+20, "valence_top_at": "zone-boundary point k = (0.5, 0, 0)", "distance_to_the_next_valence_band_eV": 0.18}, "ground_state": {"method": "r²SCAN", "program": "dft", "energy_above_hull_meV_per_atom": 80, "magnetic_order": "none"}, "run_times": {"this_property": ["r²SCAN single point with band energies, 5 runs (12 atoms, 48 k-points): from 9 s (bands at 106 k-points) to 18 s (bands at 320 k-points) on 16 vCPUs (Intel Xeon), summing to 65 s.", "r²SCAN single point with band energies (12 atoms, 48 k-points, bands at 1 k-point): 5 s on 4 vCPUs (AMD EPYC).", "BoltzTraP2, band interpolation and Boltzmann transport (12 atoms, 4 bands, 620 irreducible k-points): 9 s on 4 vCPUs (AMD EPYC).", "Together these used 18 vCPU-minutes."]}}